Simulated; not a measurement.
{"series": "CH2CHCHC*, on the clean faces of conductors", "what_changes": "the face", "about": "These values are gathered from the members' own records, and the series may have further members that aren't given here. A pair of members is compared in the methods that have both. The methods disagree on it if two put it in opposite orders, each by more than any stated margin, and it's otherwise too close to tell if one is within that margin. Signs are counted likewise. A percentage is null where the mean size is within the margin. Agreement between methods doesn't show that they're right.", "quantities": [{"quantity": "the energy of 4 CH4(g) → CH2CHCHC* + 6 H2(g), in eV", "methods_and_checks": ["Plane-wave PAW DFT. rev-vdW-DF2 made the structures and vibrations, from starts that learned potentials proposed, and r²SCAN+rVV10, optB88-vdW and RPBE are single points on those structures. optB88-vdW is close kin to rev-vdW-DF2, so their agreement shows little, and RPBE has no dispersion, so it binds large fragments too weakly. A star marks what is adsorbed. Each fragment is alone in its cell on a clean face, where a film that grows is crowded and rough. Energies are electronic, with no zero-point energy unless they say so. Against 9 binding energies of H, O and small molecules on Ru, Rh and Ir, derived from measurements, the mean absolute error was 0.33 eV (29% of the mean size) in rev-vdW-DF2, 0.49 (43%) in r²SCAN+rVV10, 0.33 (29%) in optB88-vdW and 0.29 (25%) in RPBE. In rev-vdW-DF2, all of them were too strong. RPBE's error is mostly that of NH₃ and two alkanes, which it binds too weakly or not at all. In rev-vdW-DF2, 7 differences between them of over 0.2 eV (0.61 on average) were 25% off, and 100% had the right sign. So rev-vdW-DF2 missed our pass mark (0.2 eV and 25%, with differences under 50% off and 85% right in sign). Trends between faces are barely tested. No measured case had a halogen, a precursor or a large ligand, or was on Mo or a compound."], "members": [{"member": "Al₃Sc(111)", "rev-vdW-DF2": 4.16, "r²SCAN+rVV10": 4.7, "optB88-vdW": 4.06, "RPBE": 5.5}, {"member": "Al₃Ti(110)", "rev-vdW-DF2": 4.29, "r²SCAN+rVV10": 4.9, "optB88-vdW": 4.2, "RPBE": 5.6}, {"member": "C49-TiSi₂(021)", "rev-vdW-DF2": 3.83, "r²SCAN+rVV10": 4.29, "optB88-vdW": 3.84, "RPBE": 5.29}, {"member": "C54-TiSi₂(111)", "note": "It moves an atom of the slab by 0.85 Å, so it doesn't simply lie on the face as that was cut.", "rev-vdW-DF2": 4.23, "r²SCAN+rVV10": 4.84, "optB88-vdW": 4.19, "RPBE": 5.59}, {"member": "C54-TiSi₂(131)", "rev-vdW-DF2": 3.3, "r²SCAN+rVV10": 3.83, "optB88-vdW": 3.24, "RPBE": 4.69}, {"member": "Co(0001)", "rev-vdW-DF2": 3.78, "r²SCAN+rVV10": 4.61, "optB88-vdW": 3.87, "RPBE": 5.47}, {"member": "CoSi(100)", "rev-vdW-DF2": 4.24, "r²SCAN+rVV10": 4.66, "optB88-vdW": 4.28, "RPBE": 5.73}, {"member": "CoSi₂(111)", "rev-vdW-DF2": 4.83, "r²SCAN+rVV10": 5.22, "optB88-vdW": 4.79, "RPBE": 5.96}, {"member": "CsCl-type RuSi(110)", "rev-vdW-DF2": 4.42, "r²SCAN+rVV10": 4.95, "optB88-vdW": 4.37, "RPBE": 5.89}, {"member": "HfSi(210)", "rev-vdW-DF2": 3.84, "r²SCAN+rVV10": 4.39, "optB88-vdW": 3.8, "RPBE": 5.22}, {"member": "Ir(100)", "rev-vdW-DF2": 2.92, "r²SCAN+rVV10": 3.19, "optB88-vdW": 3.07, "RPBE": 4.44}, {"member": "Ir(111)", "rev-vdW-DF2": 3.08, "r²SCAN+rVV10": 3.33, "optB88-vdW": 3.21, "RPBE": 4.61}, {"member": "Ir(211)", "rev-vdW-DF2": 2.58, "r²SCAN+rVV10": 2.76, "optB88-vdW": 2.74, "RPBE": 4.12}, {"member": "IrAl(110)", "rev-vdW-DF2": 4.2, "r²SCAN+rVV10": 4.55, "optB88-vdW": 4.33, "RPBE": 5.58}, {"member": "Mo(110)", "rev-vdW-DF2": 2.52, "r²SCAN+rVV10": 2.82, "optB88-vdW": 2.65, "RPBE": 4.02}, {"member": "Mo₃Si(110)", "rev-vdW-DF2": 4.05, "r²SCAN+rVV10": 4.62, "optB88-vdW": 4.05, "RPBE": 5.34}, {"member": "NbSi₂(10-12)", "rev-vdW-DF2": 3.68, "r²SCAN+rVV10": 4.23, "optB88-vdW": 3.68, "RPBE": 5.13}, {"member": "Ni(111)", "rev-vdW-DF2": 3.77, "r²SCAN+rVV10": 4.27, "optB88-vdW": 3.85, "RPBE": 5.37}, {"member": "NiAl(110)", "rev-vdW-DF2": 5.0, "r²SCAN+rVV10": 5.49, "optB88-vdW": 4.96, "RPBE": 6.05}, {"member": "NiSi(010)", "rev-vdW-DF2": 3.45, "r²SCAN+rVV10": 3.72, "optB88-vdW": 3.43, "RPBE": 4.78}, {"member": "Ni₂Al₃(10-11)", "rev-vdW-DF2": 3.34, "r²SCAN+rVV10": 3.75, "optB88-vdW": 3.19, "RPBE": 4.39}, {"member": "Pt(111)", "rev-vdW-DF2": 3.42, "r²SCAN+rVV10": 3.54, "optB88-vdW": 3.54, "RPBE": 5.02}, {"member": "Rh(100)", "rev-vdW-DF2": 3.04, "r²SCAN+rVV10": 3.27, "optB88-vdW": 3.2, "RPBE": 4.64}, {"member": "Rh(111)", "rev-vdW-DF2": 3.21, "r²SCAN+rVV10": 3.48, "optB88-vdW": 3.3, "RPBE": 4.74}, {"member": "Rh(211)", "rev-vdW-DF2": 2.71, "r²SCAN+rVV10": 2.99, "optB88-vdW": 2.78, "RPBE": 4.27}, {"member": "RhAl(110)", "rev-vdW-DF2": 4.74, "r²SCAN+rVV10": 5.21, "optB88-vdW": 4.82, "RPBE": 6.13}, {"member": "Ru(0001)", "rev-vdW-DF2": 2.86, "r²SCAN+rVV10": 3.17, "optB88-vdW": 2.96, "RPBE": 4.41}, {"member": "Ru(10-11)", "rev-vdW-DF2": 2.34, "r²SCAN+rVV10": 2.61, "optB88-vdW": 2.54, "RPBE": 3.96}, {"member": "TiN(100)", "rev-vdW-DF2": 5.38, "r²SCAN+rVV10": 5.85, "optB88-vdW": 5.29, "RPBE": 6.75}, {"member": "TiSi(210)", "rev-vdW-DF2": 4.09, "r²SCAN+rVV10": 4.69, "optB88-vdW": 4.05, "RPBE": 5.5}, {"member": "W(110)", "rev-vdW-DF2": 2.28, "r²SCAN+rVV10": 2.41, "optB88-vdW": 2.48, "RPBE": 3.75}, {"member": "ZrSi₂(021)", "rev-vdW-DF2": 3.75, "r²SCAN+rVV10": 4.17, "optB88-vdW": 3.75, "RPBE": 5.01}, {"member": "hexagonal MoSi₂(10-11)", "rev-vdW-DF2": 4.1, "r²SCAN+rVV10": 4.46, "optB88-vdW": 4.11, "RPBE": 5.33}, {"member": "tetragonal MoSi₂(110)", "rev-vdW-DF2": 3.45, "r²SCAN+rVV10": 3.89, "optB88-vdW": 3.45, "RPBE": 4.91}, {"member": "tetragonal WSi₂(112)", "note": "It moves distant atoms of the slab by up to 0.41 Å, so its energy may include a change of the face itself.", "rev-vdW-DF2": 3.45, "r²SCAN+rVV10": 3.89, "optB88-vdW": 3.4, "RPBE": 4.58}, {"member": "γ-TiAl(110)", "rev-vdW-DF2": 3.93, "r²SCAN+rVV10": 4.45, "optB88-vdW": 3.86, "RPBE": 5.13}, {"member": "η₂-CuAl(001)", "rev-vdW-DF2": 4.6, "r²SCAN+rVV10": 5.17, "optB88-vdW": 4.43, "RPBE": 5.63}, {"member": "θ-CuAl₂(001)", "rev-vdW-DF2": 3.95, "r²SCAN+rVV10": 4.5, "optB88-vdW": 3.78, "RPBE": 4.99}, {"member": "θ-CuAl₂(101)", "note": "It moves an atom of the slab by 0.88 Å, so it doesn't simply lie on the face as that was cut.", "rev-vdW-DF2": 4.86, "r²SCAN+rVV10": 5.33, "optB88-vdW": 4.76, "RPBE": 6.2}], "agreement": {"margin": 0.05, "all methods but RPBE": {"on_each_member's_sign": {"agree": 39, "disagree": 0}, "on_each_pair's_order": {"agree": 668, "disagree": 27, "too_close_to_tell": 46}}, "all methods": {"on_each_member's_sign": {"agree": 39, "disagree": 0}, "on_each_pair's_order": {"agree": 643, "disagree": 47, "too_close_to_tell": 51}}, "r²SCAN+rVV10 against rev-vdW-DF2": {"on_each_member's_sign": {"agree": 39, "disagree": 0}, "on_each_pair's_order": {"agree": 689, "disagree": 12, "too_close_to_tell": 40}, "mean_difference": 0.424, "mean_absolute_difference_as_percent_of_the_mean_size": 11.3, "mean_absolute_difference_in_changes_between_members_as_percent_of_their_mean_size": 19.7}, "optB88-vdW against rev-vdW-DF2": {"on_each_member's_sign": {"agree": 39, "disagree": 0}, "on_each_pair's_order": {"agree": 691, "disagree": 8, "too_close_to_tell": 42}, "mean_difference": 0.0162, "mean_absolute_difference_as_percent_of_the_mean_size": 2.2, "mean_absolute_difference_in_changes_between_members_as_percent_of_their_mean_size": 13.4}, "RPBE against rev-vdW-DF2": {"on_each_member's_sign": {"agree": 39, "disagree": 0}, "on_each_pair's_order": {"agree": 669, "disagree": 26, "too_close_to_tell": 46}, "mean_difference": 1.39, "mean_absolute_difference_as_percent_of_the_mean_size": 37.1, "mean_absolute_difference_in_changes_between_members_as_percent_of_their_mean_size": 22.9}}}]}